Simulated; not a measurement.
{"formula": "BaSeO4", "space_group": "Pnma", "property": "Bader charges", "method": {"name": "r²SCAN, with Bader's analysis of the density", "program": "our DFT code", "known_error": "In our tests on over 100 crystals, our DFT code's and VASP's mean charges of an element differed by 0.01 e in the median, and by about 0.3 e at most, in perchlorates, where our DFT code's match a calculation with all the electrons."}, "notes": ["A Bader charge is not an oxidation state: in a salt it's usually smaller, and in an alloy it also counts how the atoms share the space.", "Our own script averages the atoms' charges, and gives any maximum of the density on a bond between two like atoms of a non-metal or metalloid to those atoms.", "The remaining notes are on the crystal's structure and ground state.", "The gap in r²SCAN is typically 20 to 30% too narrow, by our tests."], "structure": {"cell": {"a": 9.044, "b": 5.694, "c": 7.381}, "sites": [["Ba", "4c", 0.1819, 0.25, 0.1584], ["Se", "4c", 0.065, 0.25, 0.6846], ["O", "4c", 0.2025, 0.25, 0.539], ["O", "4c", 0.402, 0.25, 0.9114], ["O", "8d", 0.0807, 0.0159, 0.8158]], "relaxed_in": "r²SCAN", "starting_structure": "a measured one from the Crystallography Open Database"}, "values": {"mean_charges_e": {"Ba": 1.72, "Se": 2.95, "O": -1.17}, "mean_basin_volumes_Å3": {"Ba": 24.0, "Se": 8.1, "O": 15.7}}, "ground_state": {"method": "r²SCAN", "program": "our DFT code", "energy_above_hull_meV_per_atom": 0, "magnetic_order": "none"}, "run_times": {"this_property": ["Our DFT code, r²SCAN single point with Bader charges (24 atoms, 96 k-points): 20 s on 4 vCPUs (AMD EPYC)."]}}